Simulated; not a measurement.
{"formula": "Sr3AgBiO6", "space_group": "R-3c", "property": "lattice thermal conductivity", "of": {"temperature_K": 600}, "method": {"name": "the phonons' Boltzmann equation with three-phonon, four-phonon and isotope scattering, and wave-like tunnelling between branches, on forces from r²SCAN", "program": "The DFT code, phono3py 4.13 and FourPhonon 1.3, with our own scripts for the force constants", "known_error": "In our tests near 300 K, some in PBEsol, crystals that were too anharmonic for this method or had imaginary modes came out at 0.3 to 4 times the measured value."}, "notes": ["The crystal is taken as perfectly ordered, and any mixing of its elements on one kind of site, as in a solid solution, would usually lower the conductivity, and greatly if their masses differ widely.", "Wavevectors q are in the reciprocal axes of the conventional cell.", "The vibrations are calculated without spin–orbit coupling, which can shift them with such heavy atoms.", "The remaining notes are on the crystal's structure and ground state.", "r²SCAN puts Cu's and Ag's filled d levels too high, so such a compound's gap is typically 0.8 to 1.5 eV too narrow, and can close."], "caution": "Some of these results are doubtful; see the notes after them.", "values": {"conductivity_W_per_m_K": null}, "structure": {"cell": {"a": 9.912, "c": 12.046}, "sites": [["Ag", "6a", 0, 0, 0.25], ["Sr", "18e", 0.3471, 0, 0.25], ["Bi", "6b", 0, 0, 0], ["O", "36f", 0.0297, 0.1893, 0.4013]], "relaxed_in": "r²SCAN", "starting_structure": "a guess, made by putting other elements into another crystal's structure, and relaxing or resizing it with learned potentials"}, "ground_state": {"method": "r²SCAN", "program": "dft", "energy_above_hull_meV_per_atom": 3, "magnetic_order": "none"}, "notes_on_the_results": {"notes": ["The conductivity isn't settled, since at 600 K the calculated widths of its phonons are on average 12.5% of their frequencies, and we trust this perturbation theory only up to 8%. Without four-phonon scattering, whose calculated rates are unsure once they are so high, the mean width would be 8.0%. The fitted force constants give no imaginary phonon.", "The solution itself came to 1.04 W/(m K), as a mean over directions. That and the figures below may be far off, and count as no values. In our tests, crystals that were too anharmonic mostly came out at 0.4 to 0.9 times their measured conductivities, but CuI at 4 times. The force constants were fitted to the forces in 64 randomly displaced supercells, with Born charges found by perturbation theory with r²SCAN.", "By direction, the solution came to 0.93 W/(m K) in the plane of a and b, and 1.24 along c.", "The heat capacity is 2.56 MJ/(m³ K). In displacements as large as classical thermal motion's, the cubic forces are 25% of the harmonic ones. The strongest bonds set that figure, which says little of a loosely held atom. Over all the modes, most of which carry little heat, the phonons' widths are on average 12.5% of their frequencies, and would be 8.0% without four-phonon scattering. Four-phonon collisions make 31% of the scattering of those that carry the heat.", "Half of the heat is carried by phonons below 45 cm⁻¹, and nine tenths below 233, in a spectrum that reaches 583 and whose widest gap runs from 396 to 452. Half is carried by free paths of over 4.2 nm, in modes that hold 0.68% of the heat capacity. Half is carried by phonons that are faster than 2.1 km/s, and half by those that live longer than 1.4 ps. These medians follow whichever modes still carry the heat, so more scattering can raise them.", "By frequency, in steps of 50 cm⁻¹ from zero, the shares of the heat are 50, 25, 10, 4, 2, 2, 2 and 1%, with 5% above 400. By branch, counted from the lowest at each wavevector, the first 6 carry 17, 23, 10, 0, 5 and 3%, and the other 60 together 42%.", "These are the 8 modes with the largest shares of the heat on this mesh of 375 wavevectors, each with its number of equivalent wavevectors, its frequency, speed and lifetime, and their joint share: branch 2 at q = (1/5, 0, 0), ×6, 19 cm⁻¹, 2.4 km/s, 11 ps, 5.2%; branch 2 at q = (1/5, 0, 1/5), ×6, 26 cm⁻¹, 2.6 km/s, 11 ps, 4.7%; branch 2 at q = (0, 1/5, 1/5), ×6, 26 cm⁻¹, 2.5 km/s, 12 ps, 4.5%; branch 1 at q = (1/5, 0, 0), ×6, 17 cm⁻¹, 2.2 km/s, 11 ps, 4.1%; branch 3 at q = (0, 0, 1/5), ×2, 30 cm⁻¹, 5.3 km/s, 7.0 ps, 3.6%; branch 3 at q = (1/5, 0, 0), ×6, 33 cm⁻¹, 3.6 km/s, 3.4 ps, 3.4%; branch 2 at q = (0, 0, 1/5), ×2, 14 cm⁻¹, 2.5 km/s, 23 ps, 2.4%; branch 1 at q = (0, 0, 1/5), ×2, 14 cm⁻¹, 2.5 km/s, 23 ps, 2.4%. The modes nearest Γ also stand for the longer waves that the mesh misses, so their shares, and those of the lowest frequencies, depend on the mesh. The four-phonon rates are sampled at random, so the lifetime and share of a mode that is scattered mostly that way can be far off.", "It would be 24% higher without four-phonon scattering, the same with one isotope of each element, and the same by relaxation times. Tunnelling between modes gives 51% of it, or 0.53 W/(m K), which is left out of the shares of the heat above. Our own correction for the longest sound waves, which phono3py's mesh samples poorly, gives 7% of the conductivity. In grains of 100 nm, whose walls scatter every phonon, it is 0.98 W/(m K), or 94% as much. That includes 0.53 W/(m K) of tunnelling, which was calculated again with the walls' scattering added to the modes' widths. Of the heat in those grains, tunnelling aside, half is carried below 61 cm⁻¹ and nine tenths below 255, and the lowest three branches carry 44%. With tunnelling, the conductivity within such a grain is 0.89 W/(m K) along a, 0.89 along b and 1.16 along c. Tunnelling isn't calculated again for the mean values without four-phonon scattering and with one isotope of each element, but is held at 0.53 W/(m K).", "By the fitted force constants, the lowest optical mode at Γ is 46 cm⁻¹, moving the atoms mostly perpendicular to c, with 94% of its kinetic energy on Ag; and the lowest mode of the waves that double the cell, at q = (1/2, 0, 1/2), is 43 cm⁻¹, moving the atoms mostly perpendicular to c, with 81% of its kinetic energy on Ag and 14% on Sr. A mode can be low because its atoms are heavy, so these shares needn't show which atom is held most loosely.", "At 600 K its phonons are strongly damped. Heat then also shifts their frequencies, which is left out, and can change the value by a third or more.", "A separate calculation of its harmonic spectrum, by frozen waves, found no imaginary mode at its own wavevectors."]}, "run_times": {"this_property": ["Drawing of randomly displaced supercells: 2 s on 4 vCPUs (AMD EPYC).", "r²SCAN single point, 68 runs: from 10 s (88 atoms, 4 k-points) to 58 s (110 atoms, 12 k-points) on 16 vCPUs (AMD EPYC), summing to 27 min.", "r²SCAN DFPT permittivity and Born charges with their ground state (22 atoms, 54 k-points, further k-points of its own for the field's response): 38 s on 16 vCPUs (AMD EPYC).", "phono3py and FourPhonon, phonon Boltzmann transport with three-phonon scattering and randomly sampled four-phonon processes, after a fit of force constants to given forces (22 atoms, 375 three-phonon q-points): 5.4 min on 16 vCPUs (AMD EPYC).", "Together these used 8.7 vCPU-hours."]}}